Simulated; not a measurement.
{"formula": "YIrCuGe2", "space_group": "I-4m2", "property": "Mössbauer parameters", "of": {"nucleus": "193Ir"}, "method": {"name": "r²SCAN", "program": "dft", "known_error": "These runs use's own PAW data, which differ from the ground state's."}, "notes": ["Spin–orbit coupling is left out, which can move the gradients at and beside Ir. In our tests it moved some heavy elements' by next to nothing, and Bi's in Bi₂Se₃ by over half."], "structure": {"cell": {"a": 4.106, "c": 10.252}, "sites": [["Y", "2a", 0, 0, 0], ["Ir", "2c", 0, 0.5, 0.25], ["Cu", "2d", 0, 0.5, 0.75], ["Ge", "4e", 0, 0, 0.3793]], "relaxed_in": "r²SCAN", "starting_structure": "a calculated one from the Alexandria database"}, "values": {"sites": {"Ir": {"isomer_shift_mm_per_s": -0.26, "quadrupole_splitting_mm_per_s": -1.81, "Vzz_1e21_V_per_m2": -11.8, "asymmetry": 0, "Vzz_axis": "along c"}}}, "ground_state": {"method": "r²SCAN", "program": "dft", "energy_above_hull_meV_per_atom": 88, "magnetic_order": "none"}, "notes_on_the_results": {"notes": ["The parameters are for atoms at rest. Velocities are for the γ ray of 73 keV. The splitting has the sign of eQVzz, for the ground level's tabulated quadrupole moment Q of +751 mb (Stone, IAEA, INDC(NDS)-0833, 2021).", "By Löwdin's projections in the DFT code, Ir's d orbitals hold 8.20 electrons, and dxy + dx²−y² − (dxz + dyz)/2 − dz² is −0.04, with z along the axis of Vzz. These counts move charge from anions to cations, so they compare only between sites with like neighbours, and to about 0.03 electron. A positive imbalance makes Vzz more positive, but uneven p orbitals, which aren't counted, often outweigh it.", "The isomer shift is against Ir metal, from the density at the nucleus by a straight line that is fitted to the measured shifts of 7 sites. So few sites make the known error itself unsure, and five of them are complex ions, which we calculated in salts of our own choice."]}, "run_times": {"this_property": ["r²SCAN single point with electric field gradients (5 atoms, 4,608 k-points): 2.6 min on 4 vCPUs (Intel Xeon).", "r²SCAN single point with electric field gradients on a coarser k-mesh as a check (5 atoms, 2,304 k-points): 19 s on 4 vCPUs (Intel Xeon).", "r²SCAN single point (5 atoms, 972 k-points): 12 s on 4 vCPUs (AMD EPYC).", "Together these used 12 vCPU-minutes."]}}